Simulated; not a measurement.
{"material": "amorphous SiO₂/largely crystalline HfO₂ with an oxide layer of 50% Ba and 50% Nb", "family": "dipole layers between amorphous silica and largely crystalline hafnia", "design": {"dopant": "Ba", "codopant": "Nb", "share": 50}, "added_cations_1e14_per_cm2": {"Ba": 3.63, "Nb": 3.63}, "method": "Learned potentials made this structure. NEP89 quenched the two films, and PET-MAD relaxed them, and then, with every mass set to 25 u, melted the middle of the stack at 5000 K, held it at 3200 K for 4.5 ps, cooled it to 1400 K in 9 ps and then to 100 K, and relaxed it. r²SCAN at 500 eV (PAW, Γ point, dipole correction) then relaxed it for up to 12 steps, towards 0.12 eV/Å. Atoms tagged 0 stayed where the potentials put them, and those tagged 2 moved as one body. The undoped stacks' and crystalline oxides' values were calculated beforehand in the DFT code, with the same PAW files. A threshold shift is the vacuum step of a blank, which is the same stack with a layer of HfO₂, less this stack's.", "check_against_measurements": "This method missed its check: for six elements, differences between mean shifts were 0.32 V off, where 0.25 was allowed and predicting no change gives 0.44. That supports a large change's direction, and not its size. The other quantities are unchecked. No measured shift was compared for Ba. No measured shift was compared for Nb.", "limits": "There is no silicon channel, gate metal or fixed charge, and the layer was put at the interface by hand. The potentials have no explicit long-range electrostatics. PET-MAD's energies favour large dipoles more than r²SCAN's do, so it probably exaggerates differences between layers. The slab's free faces can set its gap. The melt's height is fixed by an assumed volume for each oxide, which the added thickness mostly repeats.", "note": "This is one small glass. Its step scatters from glass to glass by 0.6 to 1.2 V, depending on the layer, so only the mean of many is a prediction. A state's shares are as the DFT code divides it among the atoms, and another division would give other shares.", "zero_of_the_shifts": "The blank only adds HfO₂ to HfO₂, which should shift nothing, yet its vacuum step lies 0.26 ± 0.05 V from that of the stack with no layer, for an unknown cause. So the zero of these shifts is unsure by about that much, and those from the blank were mostly more negative than the measured ones.", "threshold_shift_of_all_cells_V": {"mean": -0.804, "standard_error": 0.074, "cells": 128, "mean_from_the_stack_with_no_layer": -0.539}, "r2SCAN": {"vacuum_step_hafnia_less_silica_eV": -0.447, "slab_gap_eV": 3.478, "highest_filled_state_shares": {"Si": 0.0, "O": 0.92, "Hf": 0.04, "Ba": 0.03, "Nb": 0.0}, "lowest_empty_state_shares": {"Si": 0.01, "O": 0.31, "Hf": 0.05, "Ba": 0.0, "Nb": 0.64}, "threshold_shift_V": -1.033, "largest_force_left_eV_per_angstrom": 0.15, "dopants": {"Ba": {"effective_coordination_number": 4.93, "oxygen_bond_angstrom": 2.668, "share_of_its_oxygens_on_Si": 0.67, "share_of_its_oxygens_on_Hf": 0.28}, "Nb": {"effective_coordination_number": 4.81, "oxygen_bond_angstrom": 1.938, "share_of_its_oxygens_on_Si": 0.25, "share_of_its_oxygens_on_Hf": 0.6}}, "Si_O_Si_bridges": 43, "oxygens_on_one_Si": 10, "O_O_bonds": 0}, "structure_from_the_learned_potentials": {"cell_angstrom": [10.5, 10.5, 30.0], "elements": "Si O Si O O O O O O Si O O Si O O O Si O O O Si O O O Si O O O O O Si O Si Si Si Si Si Si O O O O O Si Si O O O Si O O Si O Si Si O O Si O Si O O O O Si O O O O O Si O O Hf O O O O O O O O Hf Hf O Hf O O Hf O O O O O O O O O Hf Hf Hf Hf Hf Hf Hf O Hf O O O O O Hf Hf Hf Hf O O O Hf O O O Hf O O O Hf O O O O O Hf Hf O O O O Hf O Hf O O O Ba O O O O O O O Nb Ba O O O Nb O Ba O Ba Nb O Nb", "tags": "0010100110000100011111110000010100001110001101101101011001100100011011102112212211121121212121122212121112211112112122112222112222121221121212211111111111111111111111", "positions_angstrom": [[4.132, 8.754, 6.064], [2.688, 8.373, 5.363], [9.174, 9.865, 15.512], [7.721, 10.191, 6.426], [9.518, 9.886, 13.853], [3.812, 10.216, 6.672], [1.936, 1.716, 6.183], [4.351, 2.386, 10.4], [5.082, 8.211, 11.97], [5.612, 3.394, 6.776], [0.353, 2.418, 8.273], [10.269, 0.332, 6.779], [8.254, 7.881, 8.6], [9.342, 2.892, 10.45], [8.756, 3.938, 8.035], [3.432, 5.638, 8.483], [9.342, 2.672, 8.866], [1.99, 1.625, 10.9], [2.483, 8.632, 11.961], [6.876, 2.102, 10.504], [3.828, 8.754, 11.063], [5.851, 4.448, 10.894], [7.828, 3.676, 12.408], [1.303, 7.068, 10.231], [0.407, 1.832, 6.734], [3.043, 1.366, 8.452], [9.001, 9.326, 8.583], [4.945, 4.82, 6.353], [0.233, 7.231, 5.684], [0.112, 9.613, 11.514], [9.237, 6.753, 6.122], [3.711, 7.767, 9.795], [8.638, 3.799, 6.408], [2.546, 6.866, 9.108], [3.883, 5.871, 6.928], [1.753, 7.31, 6.21], [0.986, 8.169, 11.595], [4.547, 2.212, 14.103], [3.942, 10.282, 10.507], [9.83, 2.774, 5.907], [2.514, 5.866, 6.032], [5.71, 3.415, 8.38], [1.315, 3.888, 12.346], [1.813, 2.378, 12.373], [7.04, 8.724, 6.206], [6.36, 6.008, 12.928], [0.606, 1.446, 13.025], [8.46, 1.379, 8.388], [5.689, 3.115, 9.972], [8.721, 0.964, 12.052], [4.424, 7.41, 6.952], [10.143, 0.245, 12.644], [5.634, 8.903, 5.402], [6.295, 4.426, 12.476], [8.145, 2.354, 11.466], [9.16, 6.843, 7.745], [8.917, 5.226, 5.695], [3.297, 1.223, 10.052], [8.159, 7.334, 10.087], [3.354, 1.25, 6.884], [6.888, 8.104, 7.728], [0.128, 7.212, 12.523], [7.098, 3.296, 6.111], [4.581, 2.198, 6.372], [8.854, 0.055, 7.538], [3.192, 2.108, 13.204], [7.669, 0.031, 15.603], [1.863, 7.658, 7.829], [3.876, 6.517, 13.799], [5.434, 3.432, 13.382], [5.177, 7.193, 13.334], [8.114, 7.74, 5.46], [9.11, 1.516, 24.583], [6.741, 1.421, 19.48], [8.005, 1.542, 21.036], [6.301, 1.513, 24.633], [9.111, 5.018, 24.581], [0.033, 5.069, 20.674], [1.371, 3.265, 22.822], [3.867, 8.514, 24.584], [5.393, 2.885, 18.743], [2.869, 3.266, 19.057], [1.564, 8.519, 19.194], [10.406, 10.263, 24.21], [2.793, 6.745, 19.109], [4.186, 3.185, 20.59], [3.862, 1.521, 24.579], [1.585, 8.617, 17.131], [7.739, 1.515, 23.11], [0.198, 6.607, 18.655], [3.902, 6.764, 22.625], [10.472, 1.552, 20.69], [9.117, 8.516, 24.584], [5.256, 4.88, 20.513], [10.18, 5.35, 15.937], [3.858, 5.018, 24.585], [6.3, 5.014, 24.635], [3.896, 3.272, 22.624], [6.586, 4.781, 18.804], [5.156, 6.765, 24.21], [9.329, 6.675, 17.053], [2.49, 5.016, 23.108], [9.381, 3.313, 20.448], [9.312, 6.799, 20.437], [4.247, 6.712, 20.497], [6.622, 3.265, 22.821], [10.408, 6.765, 24.206], [2.736, 1.502, 20.945], [9.144, 8.292, 15.88], [8.019, 10.327, 19.054], [0.055, 8.416, 20.638], [9.148, 3.264, 22.627], [1.532, 5.029, 19.252], [1.501, 1.45, 19.245], [7.738, 5.015, 23.11], [4.131, 10.222, 20.533], [9.15, 10.263, 22.626], [1.052, 5.016, 24.632], [7.95, 8.516, 20.976], [9.44, 10.23, 20.485], [1.051, 1.514, 24.637], [6.308, 8.516, 24.636], [6.625, 10.264, 22.818], [5.151, 3.265, 24.208], [8.363, 7.583, 18.766], [5.911, 6.794, 19.094], [6.626, 6.766, 22.824], [5.158, 10.263, 24.208], [1.375, 10.265, 22.822], [3.901, 10.262, 22.627], [7.98, 5.077, 20.671], [9.151, 6.766, 22.624], [0.341, 10.272, 18.989], [2.494, 8.516, 23.11], [2.487, 1.516, 23.111], [5.304, 1.493, 20.925], [2.744, 4.964, 20.971], [1.377, 6.767, 22.816], [2.277, 4.682, 17.097], [10.402, 3.264, 24.21], [1.974, 10.065, 14.596], [7.743, 8.515, 23.111], [1.058, 8.514, 24.633], [2.797, 8.527, 20.973], [6.374, 8.781, 17.177], [7.838, 8.586, 12.205], [5.022, 4.901, 17.356], [0.307, 3.288, 18.876], [2.807, 10.219, 19.035], [7.984, 3.032, 18.913], [5.566, 10.299, 19.037], [7.922, 5.312, 17.442], [5.941, 8.269, 14.334], [1.935, 10.28, 16.314], [1.653, 5.761, 14.434], [10.322, 0.267, 16.189], [5.39, 0.858, 14.322], [4.107, 2.836, 15.548], [3.754, 3.612, 17.242], [5.308, 8.509, 20.661], [9.606, 2.964, 16.599], [4.12, 10.028, 16.279], [9.943, 5.371, 10.956], [5.792, 9.722, 15.648], [2.002, 1.574, 17.189], [6.701, 8.59, 19.156]]}, "structure_after_r2SCAN": {"cell_angstrom": [10.5, 10.5, 30.0], "elements": "Si O Si O O O O O O Si O O Si O O O Si O O O Si O O O Si O O O O O Si O Si Si Si Si Si Si O O O O O Si Si O O O Si O O Si O Si Si O O Si O Si O O O O Si O O O O O Si O O Hf O O O O O O O O Hf Hf O Hf O O Hf O O O O O O O O O Hf Hf Hf Hf Hf Hf Hf O Hf O O O O O Hf Hf Hf Hf O O O Hf O O O Hf O O O Hf O O O O O Hf Hf O O O O Hf O Hf O O O Ba O O O O O O O Nb Ba O O O Nb O Ba O Ba Nb O Nb", "tags": "0010100110000100011111110000010100001110001101101101011001100100011011102112212211121121212121122212121112211112112122112222112222121221121212211111111111111111111111", "positions_angstrom": [[4.132, 8.754, 6.064], [2.688, 8.373, 5.363], [9.047, 9.816, 15.397], [7.721, 10.191, 6.426], [9.388, 9.869, 13.748], [3.812, 10.216, 6.672], [1.936, 1.716, 6.183], [4.276, 2.436, 10.395], [5.11, 8.148, 11.865], [5.612, 3.394, 6.776], [0.353, 2.418, 8.273], [10.269, 0.332, 6.779], [8.254, 7.881, 8.6], [9.294, 2.92, 10.44], [8.756, 3.938, 8.035], [3.432, 5.638, 8.483], [9.342, 2.672, 8.866], [2.0, 1.347, 10.876], [2.524, 8.785, 11.816], [6.814, 2.104, 10.468], [3.903, 8.778, 10.964], [5.814, 4.461, 10.868], [7.769, 3.635, 12.401], [1.342, 7.04, 10.262], [0.407, 1.832, 6.734], [3.043, 1.366, 8.452], [9.001, 9.326, 8.583], [4.945, 4.82, 6.353], [0.233, 7.231, 5.684], [0.06, 9.566, 11.437], [9.237, 6.753, 6.122], [3.724, 7.8, 9.704], [8.638, 3.799, 6.408], [2.546, 6.866, 9.108], [3.883, 5.871, 6.928], [1.753, 7.31, 6.21], [1.044, 8.202, 11.564], [4.526, 2.103, 14.008], [4.151, 10.288, 10.4], [9.83, 2.774, 5.907], [2.514, 5.866, 6.032], [5.71, 3.415, 8.38], [1.434, 3.674, 12.196], [1.832, 2.154, 12.31], [7.04, 8.724, 6.206], [6.292, 5.94, 12.944], [0.556, 1.341, 12.993], [8.46, 1.379, 8.388], [5.637, 3.128, 9.962], [8.677, 0.954, 11.956], [4.424, 7.41, 6.952], [10.051, 0.191, 12.539], [5.634, 8.903, 5.402], [6.233, 4.375, 12.448], [8.088, 2.344, 11.415], [9.16, 6.843, 7.745], [8.917, 5.226, 5.695], [3.35, 1.17, 10.028], [8.147, 7.333, 10.083], [3.354, 1.25, 6.884], [6.888, 8.104, 7.728], [0.292, 7.295, 12.626], [7.098, 3.296, 6.111], [4.581, 2.198, 6.372], [8.854, 0.055, 7.538], [3.181, 1.832, 13.151], [7.556, -0.023, 15.547], [1.863, 7.658, 7.829], [3.712, 6.443, 13.516], [5.349, 3.351, 13.29], [5.064, 7.118, 13.206], [8.114, 7.74, 5.46], [8.877, 1.468, 24.332], [6.55, 1.376, 19.204], [7.793, 1.479, 20.773], [6.068, 1.466, 24.382], [8.878, 4.97, 24.329], [-0.175, 5.016, 20.434], [1.138, 3.217, 22.57], [3.634, 8.467, 24.333], [5.178, 2.856, 18.457], [2.668, 3.214, 18.824], [1.344, 8.464, 19.029], [10.172, 10.215, 23.958], [2.598, 6.698, 18.865], [3.986, 3.141, 20.357], [3.628, 1.473, 24.328], [1.467, 8.525, 16.959], [7.506, 1.468, 22.859], [-0.003, 6.545, 18.404], [3.67, 6.716, 22.373], [10.26, 1.517, 20.444], [8.884, 8.469, 24.332], [5.053, 4.822, 20.263], [10.069, 5.443, 15.625], [3.626, 4.97, 24.333], [6.067, 4.966, 24.383], [3.663, 3.224, 22.373], [6.405, 4.732, 18.551], [4.922, 6.717, 23.958], [9.086, 6.591, 16.827], [2.257, 4.968, 22.857], [9.161, 3.268, 20.195], [9.102, 6.73, 20.207], [4.049, 6.651, 20.258], [6.388, 3.218, 22.569], [10.175, 6.717, 23.954], [2.526, 1.448, 20.693], [8.991, 8.218, 15.657], [7.822, 10.272, 18.807], [-0.178, 8.357, 20.426], [8.914, 3.216, 22.375], [1.333, 4.979, 19.02], [1.281, 1.414, 19.023], [7.505, 4.968, 22.858], [3.918, 10.193, 20.277], [8.917, 10.216, 22.374], [0.819, 4.968, 24.38], [7.716, 8.481, 20.725], [9.22, 10.188, 20.25], [0.818, 1.466, 24.386], [6.075, 8.469, 24.384], [6.392, 10.216, 22.566], [4.918, 3.218, 23.956], [8.16, 7.499, 18.546], [5.712, 6.746, 18.887], [6.393, 6.719, 22.572], [4.925, 10.216, 23.957], [1.142, 10.218, 22.57], [3.668, 10.214, 22.375], [7.764, 5.038, 20.416], [8.918, 6.719, 22.372], [0.149, 10.208, 18.788], [2.261, 8.468, 22.858], [2.254, 1.468, 22.859], [5.105, 1.457, 20.647], [2.541, 4.92, 20.721], [1.144, 6.719, 22.564], [2.07, 4.618, 16.883], [10.168, 3.216, 23.959], [1.797, 9.735, 14.513], [7.51, 8.468, 22.86], [0.825, 8.466, 24.381], [2.571, 8.502, 20.718], [6.204, 8.683, 17.006], [7.949, 8.188, 12.35], [4.8, 4.938, 17.133], [0.105, 3.244, 18.636], [2.606, 10.187, 18.746], [7.766, 3.008, 18.689], [5.362, 10.243, 18.803], [7.692, 5.236, 17.135], [5.76, 8.174, 14.271], [1.868, 10.204, 16.195], [1.708, 6.768, 14.975], [10.234, 0.158, 16.066], [5.416, 0.783, 14.199], [4.06, 2.702, 15.448], [3.605, 3.589, 17.047], [5.079, 8.468, 20.447], [9.913, 2.954, 16.161], [3.983, 10.052, 16.105], [10.241, 5.193, 11.382], [5.682, 9.673, 15.509], [1.767, 1.56, 16.949], [6.494, 8.537, 18.98]]}, "run_times": ["melt and quench of 2 cells with the learned potential PET-MAD, 64 runs (166 atoms): 2,887 to 5,037 s each on 4 vCPUs (AMD EPYC, Intel Xeon).", "r²SCAN relaxation, 128 runs (166 atoms): 111 to 1,310 s each on 16 vCPUs (AMD EPYC, Intel Xeon).", "HSE06 single point, 4 runs (166 atoms): 377 to 458 s each on 16 vCPUs (AMD EPYC)."]}